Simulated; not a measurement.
{"formula": "MgCoNiAl", "space_group": "F-43m", "property": "orbital make-up of the electronic states", "method": {"name": "r²SCAN, with Löwdin's projections of the states", "program": "our DFT code", "known_error": "In our tests on 61 crystals, our DFT code and VASP agreed within 0.05 eV on a centre and 1 point on a share nine times in ten, but another choice of orbitals often changes a share by 10 to 60% of itself, and typically moves a centre by 0.1 eV, or by 0.3 for an early metal's d and 0.7 for a metal's p."}, "notes": ["Our DFT code projects the states on free atoms' orbitals, made orthogonal by Löwdin's method, and our own script averages over energy, so counts and shares are approximate.", "A shell's centre is the mean energy of the middle 80% of its filled states, over all its element's atoms, and its marks are the means around their 10% and 90% points. Its count includes its share of the bonds, so a formally empty shell has one too.", "Energies are from the Fermi level, and states are counted down to −12 eV, or −17 for Al 3p. A shell may have gaps between its marks, so its centre is a mean and needn't be a level. Weight in a distant band can pull a mark far out, and the centre too.", "Densities of states are of both spins, and are converged to about 5%, except beside narrow peaks and in dips. Those at the Fermi level are averaged over about 0.1 eV, so beside a steep edge they take in its tail.", "The rest of the states lies in shells that aren't named, such as most elements' outer s, or in no orbital, as between the atoms. Most metals' empty p shells aren't projected on, so their neighbours' counts and shares take in part of that weight.", "The remaining notes are on the crystal's structure and ground state.", "r²SCAN puts the magnetic metals Cr, Fe and Co too low in energy beside many of their compounds, so one that has been made can seem unstable, most of all where that element is among its competing phases.", "r²SCAN can give a metal moments that are too large, or that the real one lacks, and can choose the wrong order."], "values": {"filled_shells": {"Co 3d": {"electrons_per_atom": 8.1, "centre_eV": -1.7, "lower_mark_eV": -3.3, "upper_mark_eV": -0.6}, "Ni 3d": {"electrons_per_atom": 9.0, "centre_eV": -1.92, "lower_mark_eV": -3.2, "upper_mark_eV": -1.0}, "Al 3p": {"electrons_per_atom": 2.9, "centre_eV": -3.31, "lower_mark_eV": -6.1, "upper_mark_eV": -0.9}}, "states_at_the_fermi_level_per_eV_per_atom": 0.28, "mean_states_per_eV_per_atom_in_ranges_from_the_fermi_level": {"−1.5 to 0 eV": 1.21, "−0.3 to 0 eV": 0.33, "0 to 0.3 eV": 0.26, "0 to 1.5 eV": 0.37}, "shares_at_the_fermi_level_percent": {"Co 3d": 33, "Ni 3d": 24, "Al 3p": 23, "the rest": 21}, "states_at_the_fermi_level_per_eV_per_atom_of_its_element": {"Co 3d": 0.37, "Ni 3d": 0.27, "Al 3p": 0.26}}, "structure": {"cell": {"a": 5.854}, "sites": [["Mg", "4a", 0, 0, 0], ["Co", "4c", 0.25, 0.25, 0.25], ["Ni", "4d", 0.75, 0.75, 0.75], ["Al", "4b", 0.5, 0.5, 0.5]], "relaxed_in": "r²SCAN", "starting_structure": "a calculated one from the Open Quantum Materials Database"}, "ground_state": {"method": "r²SCAN", "program": "our DFT code", "energy_above_hull_meV_per_atom": 83, "magnetic_order": "antiferromagnetic"}, "notes_on_the_results": {"notes": ["Within 1.5 eV of the Fermi level the density of states, per eV and atom and averaged over about 0.1 eV, is highest (2.78) at the lower end of that range. Within 1.5 eV of the Fermi level it is lowest (0.24) at +0.40 eV."]}, "run_times": {"this_property": ["Our DFT code, r²SCAN single point with density of states (8 atoms, 486 k-points, 2,816-point k-mesh for the density of states, spin-polarised): 1.9 min on 16 vCPUs (Intel Xeon)."]}}